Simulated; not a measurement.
{"formula": "Sc6Zn5Ga", "space_group": "Cmmm", "property": "relaxed structure and formation energy", "method": {"name": "r²SCAN", "program": "dft", "known_error": "On alloys and other crystals with few anions or none in our tests, it missed measured formation enthalpies by 0.05 eV per atom and volumes by 1.5% on average. Its competing phases and elements may have used any of our builds. Put on one zero, their energies agreed within 0.13 meV per atom in nine of ten, but about one magnetic run in fifty ended in another state."}, "notes": ["A learned potential took the relaxation's first steps, and DFT finished it. No distortion of lower symmetry was looked for, except any that an order of spins or orbitals brings, so the crystal may be unstable against one.", "The hull is built from a list of measured and predicted phases of these elements, in the same method. Most of those were relaxed by a learned potential and then loosely by DFT, which in a few left the potential's cell as it was.", "In our tests the cohesive energies of 22 transition metals missed by 0.4 eV per atom on average, and a compound carries its elements' errors in proportion.", "The states at the Fermi level are averaged over about 0.1 eV.", "A label such as Sc1 counts that element's sites, in the structure's order.", "The formation energy is relative to hcp Sc (ferromagnetic in r²SCAN, unlike the real metal; the moments lower that metal by about 40 meV per Sc atom), hcp Zn and α-Ga.", "Our list of phases has no other structure of this formula, so none was compared."], "values": {"formation_energy_eV_per_atom": -0.458, "energy_above_hull_meV_per_atom": 0, "cohesive_energy_eV_per_atom": 3.32, "band_gap_eV": 0.0, "states_at_fermi_level_per_eV_per_atom": 0.75, "unenhanced_sommerfeld_coefficient_mJ_per_K2_per_mol_of_atoms": 1.76, "density_g_per_cm3": 4.99, "volume_Å3_per_atom": 18.49, "magnetic_order": "none", "dimensions_of_bonding": 3, "is_polar": false, "nearest_neighbours_Å": {"Sc–Zn": 2.85, "Sc–Ga": 2.89}, "neighbours": {"Sc1": "6 Zn (4 at 2.88 and 2 at 2.93 Å), 2 Ga at 2.89 Å and 6 Sc (1 at 3.32, 1 at 3.33 and 4 at 3.34 Å)", "Sc2": "7 Zn (1 at 2.85, 4 at 2.88 and 2 at 2.89 Å), 1 Ga at 2.89 Å and 6 Sc (1 at 3.31, 2 at 3.33 and 3 at 3.34 Å)", "Zn1": "8 Sc at 2.88 Å, 2 Ga at 3.33 Å and 4 Zn at 3.33 Å", "Zn2": "8 Sc at 2.88 Å and 6 Zn (4 at 3.33 and 2 at 3.34 Å)", "Zn3": "8 Sc (2 at 2.85, 4 at 2.89 and 2 at 2.93 Å) and 4 Zn (2 at 3.26 and 2 at 3.33 Å)", "Ga": "8 Sc at 2.89 Å and 6 Zn (2 at 3.33 and 4 at 3.37 Å)"}, "lowest_mixture_of_other_formulas": [{"formula": "ScZn", "space_group": "Pm-3m", "share_of_atoms": 0.5, "formation_energy_eV_per_atom": -0.407, "structure_is_from": "the Materials Project"}, {"formula": "Sc3Zn2Ga", "space_group": "P-3m1", "share_of_atoms": 0.5, "formation_energy_eV_per_atom": -0.509, "structure_is_from": "Alexandria"}], "energy_above_that_mixture_meV_per_atom": 0}, "structure": {"cell": {"a": 4.713, "b": 14.148, "c": 6.654}, "sites": [["Sc", "4k", 0, 0, 0.2497], ["Sc", "8n", 0, 0.3332, 0.2487], ["Zn", "2b", 0.5, 0, 0], ["Zn", "4i", 0, 0.1662, 0], ["Zn", "4j", 0, 0.1703, 0.5], ["Ga", "2c", 0.5, 0, 0.5]], "relaxed_in": "r²SCAN", "before_relaxation": {"source": "a guess, made by putting other elements into another crystal's structure, and relaxing or resizing it with learned potentials", "space_group": "Cmmm", "cell": {"a": 4.715, "b": 14.17, "c": 6.672}, "sites": [["Sc", "4k", 0, 0, 0.2522], ["Sc", "8n", 0, 0.3341, 0.2497], ["Zn", "2b", 0.5, 0, 0], ["Zn", "4i", 0, 0.1665, 0], ["Zn", "4j", 0, 0.1715, 0.5], ["Ga", "2c", 0.5, 0, 0.5]]}}, "notes_on_the_results": {"notes": ["The relaxed crystal is itself among the listed phases, one built by analogy with a form of Y₆Zn₅Ga.", "No lower state came from starting with parallel or opposed spins."]}, "run_times": {"relaxation_and_ground_state": ["The learned potential PET-MAD, first guess at the structure, which DFT may not use (12 atoms): 12 s on 4 vCPUs (AMD EPYC).", "r²SCAN single point, 3 runs (12 atoms): from 13 s (192 k-points, light settings) to 26 s (384 k-points) on 4 vCPUs (AMD EPYC), summing to 61 s.", "r²SCAN single point, 15 runs (spin-polarised, light settings): from 7 s to 19 s (both of those: 12 atoms, 192 k-points) on 16 vCPUs (AMD EPYC), summing to 3.4 min.", "r²SCAN relaxation (12 atoms, 162 k-points, 5 steps): 16 s on 16 vCPUs (AMD EPYC).", "r²SCAN single point with band energies (12 atoms, 192 k-points, bands at 188 k-points): 10 s on 16 vCPUs (AMD EPYC).", "Together these used 66 vCPU-minutes."]}}